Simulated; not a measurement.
{"title": "SiF₄ leaving (*N)SiF₃, with a neighbour's F, on β-Si₃N₄(0001) with 6.0 F and 6.0 NH per nm² (after 2 HF)", "sort": "elimination of a saturated product", "process": "chemical etching, by neutral molecules or atoms in a vacuum, with no ions, light or solvent", "equation": "(*N)SiF₃ + *Si–F → *N–*Si + SiF₄(g), where the two that stay were already bonded before the step", "notation": "A star marks an atom that is bound to the rest of the solid, a dot a dangling bond, and (g) one molecule or atom in the gas.", "surface": "β-Si₃N₄(0001) with 6.0 F and 6.0 NH per nm². The surface had already been through (*N)₂(*NH)SiF + HF(g) → (*N)₂SiF₂···*NH₂. Then came (*N)₂SiF₂ + HF(g) → (*N)SiF₃ + *NH. Each earlier step gave the lowest such product that a search found, whatever its barrier.", "series": [{"series": "A surface atom takes a neighbour's end group (the atom's end groups: F₃; the atom's bonds to the solid: 1; the earlier steps: 2 × HF; the group that moves: F)", "what_changes": "the surface and its site", "here": "β-Si₃N₄(0001) with 6.0 F and 6.0 NH per nm²; site 1; (*N)SiF₃"}], "method": {"slab": "The slab was cut from the bulk crystal, with five atomic planes. Its lowest layers are held at the bulk's places, and their cut bonds are capped with H. Its top was annealed with the learned potential PET-MAD-S 1.6, and r²SCAN+rVV10 then chose among several forms. For this record DFT relaxed all but the 60 held atoms of the slab's 145 (Si₄₅N₆₀H₂₉F₁₁), in a periodic cell of 13.16 by 13.16 Å at 120° (1.50 nm²) that is 25 Å high.", "dft": "Plane-wave PAW DFT, with a cutoff of 570 eV (around which the plane waves fade out), the Γ point alone, Gaussian smearing of 0.01 eV and a dipole correction. Each gas is one molecule in a box, at the same cutoff. Structures were converged on r²SCAN+rVV10's own forces, to 0.03 eV/Å unless a doubt says otherwise, by our optimiser, in which a learned potential only chooses the next point. Each energy is then a single point with a search for lower electronic states, magnetic ones included. The values in HSE06-D3(BJ), rev-vdW-DF2, RPBE and ωB97M-V are such single points on r²SCAN+rVV10's structures, and not those methods' own minima or saddles. RPBE has no dispersion term, so can put a state that dispersion binds, as it does a large adsorbed molecule, far too high.", "search": "Paths were searched with the potential PET-MAD (PET-MAD-S 1.6, learned from r²SCAN without spin), with D3(BJ) added. From 2 choices of reacting atoms it relaxed 111 poses with the bonds half made, tried to climb from 16 of them to saddles, and drove the bonds from 26 other starts, and found 2 paths, repeats included. 3 of the lowest paths were then tried in DFT. The record gives the lowest, preferring those without side reactions. Each saddle has a negative curvature in DFT, and was followed down on both sides. A lower path, or another reaction altogether, may exist. Beside those counts, a second search from 31 new starts, with another learned potential, offered DFT two further paths. The path that is given came from it. The lowest product was also sought by a second search, from new starts.", "clusters": "A value “on a cluster” is the slab's in ωB97M-V, plus the named method's less ωB97M-V's on H7F4N3Si3, which is cut from each structure around the reacting atoms, with H on its 6 cut bonds. A gas is its own cluster. Those runs are the DFT code's, all-electron and scalar-relativistic, with the functionals in x2c-TZVPPall with added diffuse functions, and with no counterpoise correction. CCSD(T) is on restricted Hartree–Fock orbitals, with a frozen core and frozen natural orbitals, in x2c-TZVPPall, and MP2 adds the step to x2c-QZVPPall with diffuse functions, without extrapolating. Whatever the cluster leaves out, such as most of a molecule's binding by dispersion, stays the hybrid's. As a test of the cut, the change from r²SCAN+rVV10 to ωB97M-V in the reaction energy differs by 0.06 eV between cluster and slab, or 2% of that value.", "zero_point_terms": "They are harmonic, from the vibrations of 11 atoms at and around the reacting bonds, with all the others held.", "warnings": "The optimiser's points go through the program's interface for dynamics, which can warn of a trajectory's energy whenever the search jumps to an unrelated structure. A real change of electronic state at a given structure shows against its single point, and is then listed as a doubt."}, "known_errors": ["Against seven measured activation energies of eliminations from silanes, halodisilanes and germanes in the gas, r²SCAN+rVV10 with zero-point terms was off by 0.18 eV on average (8%), and missed our mark on the changes between like reactions (0.28 eV off, or about 100% of their mean size). On those molecules ωB97M-V (7%) and CCSD(T) (5%) met our marks. Taking SiF₂, SiCl₂, GeCl₂ or GeBr₂ out of a whole dimer on a perfect (100) terrace needed about twice the energy that their measured desorption temperatures imply (2.1 eV or 93% more, for an assumed prefactor of 10¹⁴ per second), which missed our mark, so a real face probably loses them by another route.", "In a random 44 steps with a whole barrier, a harder search from another seed moved that by a mean 0.04 eV (3%), and lowered no highest saddle by over 0.05 eV, but in two it found only a barrier 0.3 or 0.5 eV (5 or 48%) higher. Of eight with a partial or stray path, it lowered one by 1.05 eV (75% of those barriers' mean). Of 11 with no barrier, it gave a saddle in one. ", "Energies are electronic ones, extrapolated to no smearing, with no zero-point, thermal or entropy terms and no spin–orbit coupling. They hold for this slab and coverage, and the slab's size wasn't varied for this case.", "A surface that earlier steps prepared may not be in its lowest form. "], "doubts": ["Some of these results are doubtful; see the notes after them."], "reacting_bonds": {"mechanism_searched": "The reacting Si atom takes F from a nearby atom, and leaves. The two atoms that lose a bond are free to join.", "site_and_mechanism": "from a nearby atom", "bonds_to_form": ["Si85–F136"], "bonds_to_break": ["Si88–F136", "Si85–N94"], "pairs_that_the_search_drew_together": ["Si88–N94"]}, "outcome": "One saddle was found on the path. The step's largest rise is from the surface before the step to the products apart. The path's end is barely a minimum, and would hardly last.", "values": [{"quantity": "barrier, for a part of the step", "definition": "The energy of the saddle less that of the surface before the step. The path itself starts 0.07 eV above the latter, and no barrier between those two was calculated.", "eV": {"r²SCAN+rVV10": 2.74, "CCSD(T) on a cluster": 2.8, "HSE06-D3(BJ)": 2.77, "rev-vdW-DF2": 2.49, "RPBE": 2.15, "ωB97M-V": 2.79}, "agreement": "The slab's 4 methods with dispersion span 0.30 eV, or 11% of r²SCAN+rVV10's value.", "zero_point_term_to_add_eV": {"r²SCAN+rVV10": -0.04}}, {"quantity": "reverse barrier, for a part of the step", "definition": "The energy of the saddle less that of the path's end.", "eV": {"r²SCAN+rVV10": 0.02, "CCSD(T) on a cluster": 0.06, "HSE06-D3(BJ)": 0.04, "rev-vdW-DF2": 0.04, "RPBE": 0.17, "ωB97M-V": 0.01}, "agreement": "The slab's 4 methods with dispersion span 0.03 eV.", "zero_point_term_to_add_eV": {"r²SCAN+rVV10": 0.0}}, {"quantity": "largest rise", "definition": "Each method's own largest rise from one state to a later one, between the reactants and the products, among the states that it calculated. In r²SCAN+rVV10 it's from the surface before the step to the products apart.", "eV": {"r²SCAN+rVV10": 3.19, "CCSD(T) on a cluster": 3.18, "HSE06-D3(BJ)": 3.13, "rev-vdW-DF2": 2.78, "RPBE": 2.15, "ωB97M-V": 3.27}, "agreement": "The slab's 4 methods with dispersion span 0.49 eV, or 15% of r²SCAN+rVV10's value.", "zero_point_term_to_add_eV": {"r²SCAN+rVV10": -0.05}}, {"quantity": "reaction energy", "definition": "The energy of the products apart less that of the surface before the step. It's negative where the step releases energy. The surface after is the lowest of 3 relaxed forms.", "eV": {"r²SCAN+rVV10": 3.19, "CCSD(T) on a cluster": 3.18, "HSE06-D3(BJ)": 3.13, "rev-vdW-DF2": 2.78, "RPBE": 1.84, "ωB97M-V": 3.27}, "agreement": "The slab's 4 methods with dispersion agree on the sign, and span 0.49 eV, or 15% of r²SCAN+rVV10's value. RPBE, without dispersion, has the same sign as r²SCAN+rVV10.", "zero_point_term_to_add_eV": {"r²SCAN+rVV10": -0.05}}, {"quantity": "reaction energy before anything leaves", "definition": "The energy of the path's end less that of the surface before the step.", "eV": {"r²SCAN+rVV10": 2.73, "CCSD(T) on a cluster": 2.74, "HSE06-D3(BJ)": 2.74, "rev-vdW-DF2": 2.45, "RPBE": 1.99, "ωB97M-V": 2.77}, "agreement": "The slab's 4 methods with dispersion agree on the sign, and span 0.32 eV, or 12% of r²SCAN+rVV10's value. RPBE, without dispersion, has the same sign as r²SCAN+rVV10.", "zero_point_term_to_add_eV": {"r²SCAN+rVV10": -0.03}}, {"quantity": "desorption energy of what leaves", "definition": "The energy of the products apart less that of the path's end. It includes the surface's relaxation afterwards, and no barrier to it was searched for.", "eV": {"r²SCAN+rVV10": 0.46, "CCSD(T) on a cluster": 0.44, "HSE06-D3(BJ)": 0.39, "rev-vdW-DF2": 0.33, "RPBE": -0.15, "ωB97M-V": 0.5}, "agreement": "The slab's 4 methods with dispersion agree on the sign, and span 0.17 eV, or 37% of r²SCAN+rVV10's value. RPBE, without dispersion, has the opposite sign to r²SCAN+rVV10.", "zero_point_term_to_add_eV": {"r²SCAN+rVV10": -0.02}}], "notes": ["Where two minima follow each other on the path, the saddle between them wasn't located. They can differ in conformation or in bonding.", "A separate search over sites and conformers found no product of this equation alone that lies more than 0.05 eV below this path's.", "No rate is given, since the barrier or the vibrations that were calculated don't support one."], "states": {"about": "All of these are r²SCAN+rVV10's, unless a key names another method. An atom's number is its place in the cell, and a bonded neighbour is any atom within about 1.3 times the sum of the covalent radii, which at a saddle can be a mere contact. Energies count from the surface before the step, with any arriving gas far away. An imaginary wavenumber is from DFT's curvature along a direction that the optimiser's model gave, so its size is a lower limit. Stiff vibrations are the harmonic ones above 1300 cm⁻¹, of the atoms around the reacting bonds alone. A slab's gap and edges are those of the whole thin slab at its k-points, surface states and underside included, so they aren't the material's own. Where a molecule has no bound empty level, its LUMO is a state of its box. The dipole is the whole cell's, and is positive where its positive end is on top.", "in_order": [{"state": "the surface before the step", "is": "a minimum", "energy_eV": 0.0, "lengths_Å": {"Si85–F136": 3.28, "Si88–F136": 1.59, "Si85–N94": 1.7, "Si88–N94": 1.75}, "stiff_vibrations_per_cm": [3543], "bonded_neighbours_Å": {"Si85": "F133 1.57, F144 1.58, F142 1.58, N94 1.70", "Si88": "F136 1.59, N100 1.69, N82 1.71, N94 1.75", "N94": "Si85 1.70, Si91 1.74, Si88 1.75", "F136": "Si88 1.59"}, "bader_charges_e": {"Si85": 3.34, "Si88": 3.26, "N94": -2.4, "F136": -0.88}, "gap_eV": {"r²SCAN+rVV10": 4.66, "HSE06-D3(BJ)": 5.06}, "band_edges_from_the_vacuum_eV": {"r²SCAN+rVV10": {"highest_filled": -6.37, "lowest_empty": -1.71}, "HSE06-D3(BJ)": {"highest_filled": -7.04, "lowest_empty": -1.98}}, "dipole_e_Å": -1.02}, {"state": "the path's start", "is": "a minimum", "energy_eV": 0.07, "lengths_Å": {"Si85–F136": 2.97, "Si88–F136": 1.6, "Si85–N94": 1.7, "Si88–N94": 1.75}}, {"state": "intermediate 1", "is": "a minimum", "energy_eV": 2.68, "lengths_Å": {"Si85–F136": 1.63, "Si88–F136": 2.59, "Si85–N94": 2.02, "Si88–N94": 1.64}}, {"state": "the saddle", "is": "a saddle", "energy_eV": 2.74, "lengths_Å": {"Si85–F136": 1.57, "Si88–F136": 3.06, "Si85–N94": 2.53, "Si88–N94": 1.61}, "angles_deg": {"Si88–F136–Si85": 91, "N94–Si85–F136": 77}, "imaginary_wavenumber_per_cm": 58, "stiff_vibrations_per_cm": [3562], "bonded_neighbours_Å": {"Si85": "F133 1.56, F136 1.57, F144 1.58, F142 1.59", "Si88": "N94 1.61, N100 1.67, N82 1.70", "N94": "Si88 1.61, Si91 1.70", "F136": "Si85 1.57"}, "bader_charges_e": {"Si85": 3.38, "Si88": 3.06, "N94": -2.24, "F136": -0.87}, "gap_eV": {"r²SCAN+rVV10": 4.02, "HSE06-D3(BJ)": 4.93}, "dipole_e_Å": -1.19}, {"state": "the path's end", "is": "a minimum", "energy_eV": 2.73, "lengths_Å": {"Si85–F136": 1.56, "Si88–F136": 3.38, "Si85–N94": 2.91, "Si88–N94": 1.6}, "stiff_vibrations_per_cm": [3557], "bonded_neighbours_Å": {"Si85": "F133 1.56, F136 1.56, F144 1.57, F142 1.58", "Si88": "N94 1.60, N100 1.67, N82 1.70", "N94": "Si88 1.60, Si91 1.69", "F136": "Si85 1.56"}, "bader_charges_e": {"Si85": 3.4, "Si88": 3.05, "N94": -2.25, "F136": -0.86}, "gap_eV": {"r²SCAN+rVV10": 4.04, "HSE06-D3(BJ)": 4.95}, "dipole_e_Å": -0.98}, {"state": "the surface after the step", "is": "a minimum", "lengths_Å": {"Si88–N94": 1.6}, "stiff_vibrations_per_cm": [3547], "bonded_neighbours_Å": {"Si88": "N94 1.60, N100 1.67, N82 1.71", "N94": "Si88 1.60, Si91 1.67"}, "bader_charges_e": {"Si88": 3.06, "N94": -2.27}, "gap_eV": {"r²SCAN+rVV10": 4.23, "HSE06-D3(BJ)": 5.01}, "band_edges_from_the_vacuum_eV": {"r²SCAN+rVV10": {"highest_filled": -6.15, "lowest_empty": -1.92}, "HSE06-D3(BJ)": {"highest_filled": -6.8, "lowest_empty": -1.79}}, "dipole_e_Å": -0.86}, {"state": "the leaving gas", "is": "a molecule of SiF₄", "lengths_Å": {"Si85–F136": 1.56}, "bonded_neighbours_Å": {"Si85": "F142 1.56, F144 1.56, F136 1.56, F133 1.56", "F136": "Si85 1.56"}, "bader_charges_e": {"Si85": 3.4, "F136": -0.85}, "homo_lumo_gap_eV": {"r²SCAN+rVV10": 10.51, "HSE06-D3(BJ)": 11.53}}]}, "structures": {"about": "Positions in Å of the reacting groups and the atoms that hold them, with the vacuum along +z. The minima and saddles are r²SCAN+rVV10's. The slab is periodic in its plane, so two bonded atoms may be printed a cell apart.", "the path's start": "N82 4.36 4.83 11.57; Si85 2.12 3.45 15.16; Si88 3.97 4.03 13.04; Si91 1.16 5.17 13.02; N94 2.30 3.95 13.54; N100 4.58 2.47 12.92; F133 0.80 2.67 15.51; F136 4.62 4.79 14.29; F142 3.29 2.45 15.50; F144 2.21 4.64 16.18", "the saddle": "N82 4.35 4.82 11.52; Si85 2.29 2.64 15.69; Si88 3.70 3.89 12.79; Si91 1.17 5.18 13.08; N94 2.29 3.99 13.56; N100 4.61 2.50 12.93; F133 0.89 3.32 15.81; F136 3.60 3.50 15.82; F142 2.39 1.47 14.62; F144 2.35 1.80 17.03", "the path's end": "N82 4.36 4.81 11.52; Si85 2.20 2.42 15.98; Si88 3.70 3.89 12.78; Si91 1.17 5.18 13.08; N94 2.28 3.98 13.52; N100 4.60 2.49 12.93; F133 0.78 3.06 15.88; F136 3.38 3.44 16.11; F142 2.48 1.37 14.84; F144 2.21 1.58 17.30"}, "notes_on_the_results": {"doubts": ["The crystal's own narrow channels run straight through the slab, to its held back. Its lowest empty level lies at its back.", "Si88–F136 parted between the path's start and intermediate 1, where no saddle was located, so the saddles given are those of other parts of the step.", "Intermediate 1 lies 2.61 eV above the path's start. No path up to it was converged, so a higher saddle may lie there."]}, "run_times": ["search for the lowest product with the learned potential PET-MAD and D3(BJ), 4 runs (143 to 145 atoms): 438 to 783 s each on 16 vCPUs (AMD EPYC, Intel Xeon).", "r²SCAN+rVV10 relaxation, with the learned potential PET-MAD choosing the steps, 13 runs (140 to 145 atoms): 34 to 163 s each on 16 vCPUs (AMD EPYC, Intel Xeon).", "r²SCAN+rVV10 single point, with a search for lower electronic states, 18 runs (140 to 145 atoms): 45 to 331 s each on 16 vCPUs (AMD EPYC, Intel Xeon).", "r²SCAN+rVV10 relaxation of a molecule in the DFT code, with the learned potential PET-MAD choosing the steps, 3 runs (2 to 5 atoms): 11 to 25 s each on 8 vCPUs (AMD EPYC, Intel Xeon).", "r²SCAN+rVV10 single point of a molecule in the DFT code, with a search for lower electronic states, 3 runs (2 to 5 atoms): 17 to 31 s each on 8 vCPUs (AMD EPYC, Intel Xeon).", "relaxations with the learned potential PET-MAD and D3(BJ) (145 atoms): 534 s on 8 vCPUs (Intel Xeon).", "search for the step's paths with the learned potential PET-MAD and D3(BJ) (145 atoms): 9,176 s on 16 vCPUs (AMD EPYC).", "starts for a second search with the learned potential PET-MAD and D3(BJ) (145 atoms): 620 s on 8 vCPUs (AMD EPYC).", "searches for saddles and their ends with a learned potential, and not DFT (145 atoms): 98 s on one shared H100.", "single points on a second search's paths with the learned potential PET-MAD and D3(BJ) (145 atoms): 75 s on 4 vCPUs (Intel Xeon).", "r²SCAN+rVV10 search for saddles and their ends in the DFT code, with the learned potential PET-MAD choosing the steps (145 atoms): 832 s on 16 vCPUs (Intel Xeon).", "first guesses at the step's saddles with the learned potential PET-MAD and D3(BJ) (145 atoms): 340 s on 16 vCPUs (Intel Xeon).", "relaxations with a learned potential, and not DFT (140 atoms): 11 s on one shared H100.", "checks of the proposed structures with the learned potential PET-MAD and D3(BJ) (145 atoms): 54 s on 8 vCPUs (AMD EPYC).", "rev-vdW-DF2 single point of a molecule in the DFT code, with a search for lower electronic states (5 atoms): 17 s on 8 vCPUs (AMD EPYC).", "RPBE single point of a molecule in the DFT code, with a search for lower electronic states (5 atoms): 10 s on 8 vCPUs (AMD EPYC).", "HSE06-D3(BJ) single point of a molecule in the DFT code, with a search for lower electronic states (5 atoms): 16 s on 8 vCPUs (AMD EPYC).", "ωB97M-V single point of a molecule in the DFT code, with a search for lower electronic states (5 atoms): 40 s on 8 vCPUs (AMD EPYC).", "rev-vdW-DF2 single point, with a search for lower electronic states (145 atoms): 153 s on 16 vCPUs (Intel Xeon).", "RPBE single point, with a search for lower electronic states (145 atoms): 63 s on 16 vCPUs (Intel Xeon).", "HSE06-D3(BJ) single point, with a search for lower electronic states (145 atoms): 223 s on 16 vCPUs (Intel Xeon).", "ωB97M-V single point, with a search for lower electronic states (145 atoms): 648 s on 16 vCPUs (AMD EPYC).", "rev-vdW-DF2 single points on 3 structures in the DFT code, with a search for lower electronic states (145 atoms): 241 s on 16 vCPUs (Intel Xeon).", "RPBE single points on 3 structures in the DFT code, with a search for lower electronic states (145 atoms): 186 s on 16 vCPUs (Intel Xeon).", "HSE06-D3(BJ) single points on 3 structures in the DFT code, with a search for lower electronic states (145 atoms): 1,161 s on 16 vCPUs (Intel Xeon).", "ωB97M-V single points on 3 structures in the DFT code, with a search for lower electronic states (145 atoms): 2,384 s on 16 vCPUs (Intel Xeon).", "r²SCAN+rVV10 force constants by finite differences in the DFT code, 4 runs (140 to 145 atoms): 319 to 1,032 s each on 16 vCPUs (AMD EPYC, Intel Xeon).", "r²SCAN+rVV10 force constants by finite differences in the DFT code (5 atoms): 86 s on 8 vCPUs (AMD EPYC).", "single points of a molecule or a capped cluster in HSE06-D3(BJ), ωB97M-V, r²SCAN+rVV10, in a triple-zeta basis, in the DFT code, 5 runs (5 to 17 atoms): 4 to 10 s each on 8 vCPUs (AMD EPYC).", "CCSD(T) of a molecule or a capped cluster in a triple-zeta basis, with MP2 in a quadruple-zeta one, in the DFT code, 3 runs (17 atoms): 32 to 41 s each on 32 vCPUs (AMD EPYC, Intel Xeon).", "CCSD(T) of a molecule or a capped cluster in a triple-zeta basis, with MP2 in a quadruple-zeta one, in the DFT code, 2 runs (5 to 12 atoms): 11 to 41 s each on 8 vCPUs (AMD EPYC)."]}